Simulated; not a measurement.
{"formula": "V14FeRu", "space_group": "P4/mmm", "property": "plasma frequency and Fermi velocity", "method": {"name": "r²SCAN", "program": "The DFT code and BoltzTraP2 26.3.1", "known_error": "In our tests on 28 metals, its plasma frequencies missed the measured ones by 13% in the median and were mostly too high, most of all in the magnets Fe and FeSn, at 1.7 and 2.6 times the measured."}, "notes": ["BoltzTraP2 interpolated the bands from 624 irreducible k-points. The sums over the Fermi surface are at 300 K, without spin–orbit coupling. The plasma frequency is Drude's, unscreened. All electrons are taken to have one mean free path λ, which isn't calculated. Correlations that make electrons heavier are left out.", "These are the figures of the magnetic order that is given, and can change much with that order.", "The remaining notes are on the crystal's structure and ground state.", "r²SCAN puts the magnetic metals Cr, Fe and Co too low in energy beside many of their compounds, so one that has been made can seem unstable, most of all where that element is among its competing phases.", "r²SCAN can give a metal moments that are too large, or that the real one lacks, and can choose the wrong order."], "structure": {"cell": {"a": 5.909, "c": 5.965}, "sites": [["V", "1a", 0, 0, 0], ["V", "1c", 0.5, 0.5, 0], ["V", "2e", 0, 0.5, 0.5], ["V", "2f", 0, 0.5, 0], ["V", "8r", 0.2483, 0.2483, 0.2526], ["Fe", "1b", 0, 0, 0.5], ["Ru", "1d", 0.5, 0.5, 0.5]], "relaxed_in": "r²SCAN", "starting_structure": "a calculated one from the Alexandria database"}, "values": {"plasma_frequency_eV": 5.75, "rms_fermi_velocity_1e5_m_per_s": 3.64, "resistivity_times_mean_free_path_1e-16_ohm_m2": 5.87, "lowest_plasma_frequency_eV": 5.73, "highest_plasma_frequency_eV": 5.78, "resistivity_times_mean_free_path_along_best_axis_1e-16_ohm_m2": 5.74, "resistivity_times_mean_free_path_along_worst_axis_1e-16_ohm_m2": 5.94, "spin_polarisation_of_current_percent": -12}, "ground_state": {"method": "r²SCAN", "program": "dft", "energy_above_hull_meV_per_atom": 14, "magnetic_order": "ferrimagnetic"}, "notes_on_the_results": {"notes": ["The plasma frequency is 5.73 eV in the ab plane and 5.78 along c, with a root mean square of 5.75.", "The resistivity times λ is 5.94 × 10⁻¹⁶ Ω m² in the ab plane and 5.74 along c, with a harmonic mean of 5.87.", "The mean plasma frequency is 3.81 eV for the majority spin and 4.31 eV for the minority spin, which add in squares. In these sums the two spins have 0.59 and 0.65 states per eV and atom, with root-mean-square velocities of 3.50 and 3.77 × 10⁵ m/s. With one relaxation time, the current's spin polarisation is 12%, in favour of the minority spin."]}, "run_times": {"this_property": ["r²SCAN single point with band energies, 8 runs (16 atoms, 1,008 k-points, spin-polarised): from 30 s (bands at 48 k-points) to 1.8 min (bands at 312 k-points) on 16 vCPUs, summing to 10 min.", "BoltzTraP2, band interpolation and Boltzmann transport, 4 runs (16 atoms): from 6 s (33 bands, 48 irreducible k-points) to 8 s (33 bands, 624 irreducible k-points) on 4 vCPUs (AMD EPYC), summing to 27 s.", "Together these used 2.7 vCPU-hours."]}}